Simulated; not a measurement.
{"formula": "LaFeBN", "space_group": "P4/nmm", "property": "magnetic moments under pressure", "method": {"name": "r²SCAN, from cells of slightly less and more volume with the shape and atoms relaxed, at 0 K", "program": "dft", "known_error": "In our tests of r²SCAN on three strongly magnetic metals, the net moment's fall with pressure was within 12% of the measured one in two of them, but three times too small in YFe₂, and in 29 crystals whose d ln m/d ln V was 1 or more, another meta-GGA found no magnetic order in half, and typically differed by a factor of two in the rest."}, "notes": ["The remaining notes are on the crystal's structure and ground state.", "r²SCAN can give a metal moments that are too large, or that the real one lacks, and can choose the wrong order.", "r²SCAN puts the magnetic metals Cr, Fe and Co too low in energy beside many of their compounds, so this crystal's energy above the hull may be too high."], "values": {"log_moment_slope_with_log_volume": 1.3, "hydrostatic_bulk_modulus_GPa": 142}, "structure": {"origin_choice": 2, "cell": {"a": 3.652, "c": 8.02}, "sites": [["La", "2c", 0.25, 0.25, 0.3283], ["Fe", "2a", 0.75, 0.25, 0], ["B", "2c", 0.25, 0.25, 0.8348], ["N", "2c", 0.25, 0.25, 0.6539]], "relaxed_in": "r²SCAN", "starting_structure": "a calculated one from the Alexandria database"}, "ground_state": {"method": "r²SCAN", "program": "dft", "energy_above_hull_meV_per_atom": 83, "magnetic_order": "antiferromagnetic"}, "notes_on_the_results": {"notes": ["With 2% less and more volume (steps of 0.02 in ln V), and the shape and atoms relaxed, in the same magnetic order, the pressure changes by +2.96 and −2.73 GPa, which is a bulk modulus of 142 GPa. Each 1% of volume changes a by 0.30% and c by 0.40%.", "The integral of the spin density's size, which is 0.69 μB per atom, changes by −2.70% when squeezed and by +2.48% when stretched, so d ln m/d ln V is 1.30."]}, "run_times": {"this_property": ["r²SCAN relaxation in a fixed cell, 5 runs (16 atoms, 392 k-points, spin-polarised): from 11 s (2 steps) to 32 s (4 steps) on 16 vCPUs, summing to 1.8 min."]}}